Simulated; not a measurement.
{"formula": "Mg2MoO4(SeO3)", "space_group": "P2_1", "property": "second-order optical susceptibility", "method": {"name": "r²SCAN perturbation theory to third order, for the electrons at low frequency with the ions held", "program": "The DFT code, with our own scripts for the figures over directions", "known_error": "In our tests on 17 crystals with gaps over 1.5 eV in r²SCAN, a main entry was typically 15% from the one measured with infrared light and at worst 3 times it, in NaNO₂, and small entries were far rougher."}, "notes": ["The response has local fields but no excitons, and keeps r²SCAN's own gap, which is about 4.4 eV on its k-mesh, though a mesh can miss the band edges.", "d is half of χ⁽²⁾, in Voigt's notation with x along a, y along b and z normal to both. Symmetry, and Kleinman's at low frequency, gives the entries that aren't listed, and all change sign in the inverted crystal.", "A powder's d is Kurtz and Perry's root mean square over orientations, which ignores phase matching. The largest d is a size, without its sign.", "Miller's ratio is the powder's d over the cube of the mean linear susceptibility.", "The remaining notes are on the crystal's structure and ground state.", "In a wide-gap oxide of Ti, V, Nb, Ta, Mo or W, the gap in r²SCAN is typically 0 to 15% below the measured edge of absorption, by our tests."], "structure": {"cell": {"a": 5.259, "b": 8.415, "c": 6.943, "beta": 97.98}, "sites": [["Mg", "2a", 0.0386, 0, 0.2677], ["Mg", "2a", 0.4356, 0.8242, 0.0109], ["Mo", "2a", 0.4168, 0.3283, 0.4861], ["Se", "2a", 0.0391, 0.1293, 0.8781], ["O", "2a", 0.1604, 0.6592, 0.949], ["O", "2a", 0.1888, 0.3107, 0.8736], ["O", "2a", 0.1999, 0.4781, 0.5301], ["O", "2a", 0.254, 0.1461, 0.4573], ["O", "2a", 0.2651, 0.0346, 0.0375], ["O", "2a", 0.3276, 0.8202, 0.3106], ["O", "2a", 0.4693, 0.8696, 0.7339]], "relaxed_in": "r²SCAN", "starting_structure": "a guess, made by putting other elements into another crystal's structure, and relaxing or resizing it with learned potentials"}, "values": {"powder_d_pm_per_V": 0.57, "largest_d_with_pump_and_harmonic_polarised_alike_pm_per_V": 0.9, "light_polarised_for_that_d": "at θ = 88° from z and φ = 147° from x", "d_pm_per_V": {"d16": 0.82, "d23": 0.29, "d22": -0.24, "d14": -0.03}, "refractive_indices_for_light_polarised": {"at θ = 54° from z and φ = 180° from x": 1.741, "along b": 1.748, "at θ = 36° from z and φ = 0° from x": 1.762}, "miller_ratio_pm_per_V": 0.065}, "ground_state": {"method": "r²SCAN", "program": "dft", "energy_above_hull_meV_per_atom": 5, "magnetic_order": "none"}, "run_times": {"this_property": ["r²SCAN DFPT Raman tensors and χ⁽²⁾ with their ground state (22 atoms, 18 k-points, 36-point k-mesh for the density and further k-points of its own for the field's response): 72 s on 16 vCPUs (AMD EPYC)."]}}